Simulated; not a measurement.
{"formula": "Bi2SnSe4", "space_group": "Cmcm", "property": "refractive index and optical absorption", "method": {"name": "r²SCAN with spin–orbit coupling, by independent particles, with the shift that would give HSE06's gap without the coupling, and without excitons, local fields or phonons", "program": "dft", "known_error": "In our tests it missed 15 measured gaps of compounds of Tl, Pb or Bi by 0.4 eV on average, mostly too low, and eight refractive indices were 4% too high."}, "notes": ["Each transition is smeared by 0.1 eV, which limits how well an onset is placed.", "The remaining notes are on the crystal's structure and ground state.", "The ground state's two gaps alone don't show whether spin–orbit coupling has inverted the bands.", "Without spin–orbit coupling, the gap in r²SCAN+rVV10 of a compound of Pb, Bi or Po can be far wider than the real one, as it is in PbTe and Bi₂Te₃.", "With spin–orbit coupling a gap in r²SCAN+rVV10 is usually too narrow, unless the bands are inverted, so it needn't be nearer the real one than the gap without."], "structure": {"cell": {"a": 4.135, "b": 13.682, "c": 14.157}, "sites": [["Bi", "8f", 0, 0.3599, 0.0637], ["Sn", "4c", 0, 0.0939, 0.25], ["Se", "4a", 0, 0, 0], ["Se", "4c", 0, 0.457, 0.25], ["Se", "8f", 0, 0.2753, 0.6223]], "relaxed_in": "r²SCAN+rVV10", "starting_structure": "a calculated one from the Alexandria database"}, "values": {"refractive_index_at_long_wavelengths": 4.89, "electronic_permittivity": 23.9, "refractive_index_at_589_nm": 4.56, "refractive_index_at_589_nm_by_polarisation": {"along a": 4.39, "along b": 4.89, "along c": 4.48}, "birefringence_at_long_wavelengths": 1.073, "birefringence_at_589_nm": 0.503, "abbe_number": null, "onset_of_direct_absorption_at_1_per_μm_eV": 0.62, "onset_above_band_gap_eV": 0.26, "onset_of_direct_absorption_at_10_per_μm_eV": 1.14, "direct_absorption_at_589_nm_per_μm": 56, "efficiency_of_an_ideal_solar_cell_0.5_μm_thick_by_direct_absorption_percent": 6.8}, "ground_state": {"method": "r²SCAN+rVV10", "program": "dft", "energy_above_hull_meV_per_atom": 41, "magnetic_order": "none"}, "notes_on_the_results": {"notes": ["Every transition is moved up by 0.18 eV, which without the coupling would make the least direct gap 1.26 eV, as in HSE06. The coupling narrows r²SCAN's least direct gap by 0.66 eV, to 0.43 eV, which the shift makes 0.61 eV. It narrows r²SCAN's band gap by 0.60 eV, and the same change turns the 0.96 eV in HSE06 into 0.36 eV.", "Some polarisation reaches 1 per μm at 0.61 eV, and at 0.70 eV all of them do, a spread of 0.09 eV. By axis, it is first reached at 0.61 eV along a, 0.66 eV along b and 0.70 eV along c.", "Up to 8 eV, the mean ε₂, smoothed by 0.1 eV, has peaks of 27 at 1.7 eV and 28 at 2.4 eV.", "Light of 589 nm lies above the direct gap, so the index there is the real part of a complex one, which we haven't tested and which can change fast with the wavelength. The mean index doesn't rise from 656 nm to 486, where it is 4.77 and 3.84, so it has no Abbe number.", "Sunlight (AM1.5G) offers 67.5 mA/cm² above the band gap of 0.36 eV, of which a film 500 nm thick on a mirror, with no reflection at its front, absorbs 60.8 by direct transitions. With only the radiative loss of a perfect absorber with that gap, a film's efficiency would be 6.8%.", "Without the coupling, by the same functional and shift, absorption would reach 1 per μm at 1.38 eV, which is 0.42 eV above its band gap of 0.96 eV; the spread between polarisations would be 0.11 eV; at 589 nm the absorption would be 52 per μm and the index 5.70; a film's efficiency would be 20.7%.", "The remaining notes are on the crystal's structure and ground state.", "Another structure of this formula, one built by analogy with a form of PbBi₂Se₄, in space group R-3m, lies 30 meV per atom below the crystal."]}, "run_times": {"this_property": ["r²SCAN single point, 2 runs (14 atoms): 10 s (24 k-points) and 19 s (96 k-points) on 4 vCPUs (AMD EPYC).", "r²SCAN single point with band energies, 2 runs (14 atoms, 80 k-points): 15 s (bands at 28 k-points) and 18 s (bands at 85 k-points) on 16 vCPUs (AMD EPYC).", "HSE06 single point with band energies (14 atoms, 40 k-points, bands at 9 k-points): 33 s on 32 vCPUs (AMD EPYC).", "r²SCAN+SOC single point with band energies (14 atoms, 48 k-points, with a search for the band edges over many further k-points): 30 s on 16 vCPUs (AMD EPYC).", "r²SCAN+SOC ground state and band symmetries (14 atoms, 72 k-points): 2.5 min on 16 vCPUs (AMD EPYC).", "r²SCAN+SOC single point with independent-particle optics (14 atoms, 180 k-points, 1,440-point k-mesh for the optics, 358 bands): 16 min on 16 vCPUs (AMD EPYC).", "r²SCAN single point with independent-particle optics (14 atoms, 180 k-points, 1,440-point k-mesh for the optics, 179 bands): 2.1 min on 16 vCPUs (AMD EPYC).", "r²SCAN single point with independent-particle optics (14 atoms, 80 k-points, 40-point k-mesh for the optics, 179 bands, k·p interpolation between the k-points): 1.9 min on 4 vCPUs (AMD EPYC).", "Together these used 6.2 vCPU-hours."]}}